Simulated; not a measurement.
{"formula": "CdGeO3", "space_group": "C2/c", "property": "refractive index and optical absorption", "method": {"name": "r²SCAN by independent particles, moved to HSE06's gap, without excitons, local fields, phonons or spin–orbit coupling", "program": "dft", "known_error": "In our tests on 54 crystals with direct gaps over 1.2 eV, it missed the refractive index measured below the gap by 3% on average, while Abbe numbers were about a quarter too high, and absorption near the edge was often only half the measured."}, "notes": ["The onsets share the error of HSE06's gap. In our tests on 31 oxides and halides of Zn, Cd, Ga, In, Ge, Sn or Sb, HSE06's gap was nearly always narrower than the measured one, by 0.55 eV on average.", "The remaining notes are on the crystal's structure and ground state.", "The gap of an oxide of Zn, Cd, In or tetravalent Sn in r²SCAN is often half the real one."], "structure": {"cell": {"a": 10.214, "b": 9.682, "c": 5.389, "beta": 102.13}, "sites": [["Cd", "4e", 0, 0.0959, 0.25], ["Cd", "4e", 0, 0.7114, 0.25], ["Ge", "8f", 0.2045, 0.4107, 0.2758], ["O", "8f", 0.1217, 0.0934, 0.653], ["O", "8f", 0.1244, 0.2672, 0.1303], ["O", "8f", 0.1472, 0.4468, 0.5637]], "relaxed_in": "r²SCAN", "starting_structure": "a measured one from the Crystallography Open Database"}, "values": {"refractive_index_at_long_wavelengths": 1.86, "electronic_permittivity": 3.47, "refractive_index_at_589_nm": 1.9, "refractive_index_at_589_nm_by_polarisation": {"at 29° from a": 1.89, "along b": 1.9, "at 41° from c": 1.92}, "birefringence_at_long_wavelengths": 0.036, "birefringence_at_589_nm": 0.035, "abbe_number": 32, "onset_of_direct_absorption_at_1_per_μm_eV": 3.75, "onset_above_band_gap_eV": 0.48, "onset_of_direct_absorption_at_10_per_μm_eV": 4.79, "direct_absorption_at_589_nm_per_μm": 0, "efficiency_of_an_ideal_solar_cell_0.5_μm_thick_by_direct_absorption_percent": 0.4}, "ground_state": {"method": "r²SCAN", "program": "dft", "energy_above_hull_meV_per_atom": 5, "magnetic_order": "none"}, "notes_on_the_results": {"notes": ["Every transition is moved up by 1.11 eV, which makes the least direct gap 3.43 eV, as in HSE06. The band gap in HSE06 is 3.26 eV, and without phonons nothing is absorbed between the two.", "The transition across r²SCAN's least direct gap, at Γ, is forbidden or nearly so: its Kane energy 2|p|²/m is under 0.01 eV. The first transition at that point whose mean Kane energy is 1 eV or more lies 0.65 eV higher.", "Direct absorption that is under 1 per μm, but can still matter in a thick piece, begins at the least direct gap of 3.43 eV.", "Some polarisation reaches 1 per μm at 3.65 eV, and at 4.13 eV all of them do, a spread of 0.47 eV. The first polarisation lies at 26° from a and the last at 40° from c, 89° apart.", "Up to 10 eV, the mean ε₂, smoothed by 0.1 eV, has a peak of 2.9 at 8.5 eV."]}, "run_times": {"this_property": ["HSE06 single point with band energies (20 atoms, 45 k-points, bands at 6 k-points): 43 s on 16 vCPUs (Intel Xeon).", "r²SCAN single point with independent-particle optics (20 atoms, 75 k-points, 162 bands, k·p interpolation between the k-points): 94 s on 4 vCPUs (AMD EPYC).", "r²SCAN single point with independent-particle optics (20 atoms, 75 k-points, 1 k-point for the optics, 29 empty bands): 29 s on 4 vCPUs (AMD EPYC).", "Together these used 20 vCPU-minutes."]}}